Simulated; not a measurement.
{"formula": "Ga3AlN4", "space_group": "Pm", "property": "point defect", "of": {"defect": "Co on Ga's site", "site": ["Ga", "1b", 0.0001, 0.5, 0.4964]}, "method": {"name": "HSE06 supercell at one k-point, with the atoms held where r²SCAN left them after a search in PBEsol, and corrected for its size", "program": "VASP 6.6.1, with our DFT code for the band gap and the permittivities, and pydefect 0.10.1 for the correction", "known_error": "Twelve levels of V to Ni in five semiconductors, none an oxide or halide, lay 0.2 eV too near the valence band on average and up to 0.75."}, "notes": ["Where Co has a partly filled d or f shell, its levels are less sure, since its structures and spins are r²SCAN's, and a hybrid too can misplace such a shell.", "An electron that might trap itself beside it wasn't sought. Only the nearest neighbours are listed, so longer bonds may be left out.", "The remaining notes are on the crystal's structure and ground state.", "The gap in r²SCAN is typically 20 to 30% too narrow, by our tests."], "caution": "Some of these results are doubtful; see the notes after them.", "structure": {"cell": {"a": 5.139, "b": 3.163, "c": 5.477, "beta": 90.04}, "sites": [["Ga", "1a", 0, 0, 0], ["Ga", "1a", 0.4994, 0, 0.6653], ["Ga", "1b", 0.0001, 0.5, 0.4964], ["Al", "1b", 0.4987, 0.5, 0.1642], ["N", "1a", 0.3819, 0, 0.0055], ["N", "1a", 0.879, 0, 0.6653], ["N", "1b", 0.3798, 0.5, 0.4909], ["N", "1b", 0.8675, 0.5, 0.1642]], "relaxed_in": "r²SCAN", "starting_structure": "a calculated one from the Materials Project"}, "values": {"host_band_gap_eV": 3.72, "stable_charges": [1, 0, -1], "transition_levels": [{"charges": "+1/0", "above_valence_band_eV": 0.26, "below_conduction_band_eV": 3.46}, {"charges": "0/-1", "above_valence_band_eV": 1.66, "below_conduction_band_eV": 2.06}]}, "ground_state": {"method": "r²SCAN", "program": "our DFT code", "energy_above_hull_meV_per_atom": 4, "magnetic_order": "none"}, "notes_on_the_results": {"notes": ["Charges from +2 to −2 were calculated, in a supercell of 64 atoms whose images lie 9.8 Å apart. There, at one mean-value k-point, away from Γ, VASP relaxed 25 defect structures with PBEsol, and then, with r²SCAN, the best at each charge that the defect held. A relaxation stops, often at its first step in the second functional, once it is predicted to gain under 4 meV more in the first or 8 meV in the second, and that gain is counted. One that runs out of steps may have up to 50 meV left. The size correction (after Kumagai and Oba) uses a static permittivity of 9.0 to 10.1 by axis. Of three sites it is on the one that is lowest at a charge of 0, by 0.03 and 0.04 eV in PBEsol. Its other charges were started only there, and on another site its levels may differ.", "VASP then ran HSE06 on four of the defect's structures and on the perfect cell, with the atoms held. Those are the states that were stable in r²SCAN or might become so, and the hybrid hasn't tested any other charge. The valence-band top is the perfect cell's highest level, moved by r²SCAN's step from its k-point to the true top, and the gap of 3.7 eV is HSE06's by our DFT code.", "As the Fermi level rises through the gap, the defect's charge goes from +1 to 0, then −1. (+1/0) lies 0.26 eV above the valence-band top and 3.46 eV below the conduction-band bottom. (0/−1) lies 1.66 eV above the valence-band top and 2.06 eV below the conduction-band bottom.", "Counting from the valence-band top, the study from r²SCAN's energies, in the same gap, has (+2/+1) at 0.54 eV; (+1/0) at 0.86 eV; (0/−1) at 2.06 eV.", "At a charge of 0, with four unpaired electrons and 80% of the atoms' spin on one Co, it has 4 N at 1.94 Å, where Ga had 4 N at 1.94 Å. At a charge of −1, with three unpaired electrons and 92% of the atoms' spin on one Co, it has 4 N at 2.00 Å, where Ga had 4 N at 1.94 Å. At a charge of +1, with five unpaired electrons and 68% of the atoms' spin on one Co, it has 4 N at 1.90 Å, where Ga had 4 N at 1.94 Å.", "HSE06 often makes so wide a gap too narrow, by a few tenths of an eV or, in the widest, by over 2 eV, so levels may lie further from one edge or both than is given, and one just inside the true gap may be missed.", "The remaining notes are on the crystal's structure and ground state.", "An estimate puts this formula's other structure higher. It rests on a stored DFT result in our DFT code's r²SCAN."]}, "run_times": {"this_property": ["Our DFT code, r²SCAN single point (8 atoms, 90 k-points): 5 s on 4 vCPUs (AMD EPYC 9R45).", "Our DFT code, HSE06 single point with band energies (8 atoms, 108 k-points, bands at 1 k-point): 26 s on 16 vCPUs (Intel Xeon).", "Our DFT code, r²SCAN single point with band energies (8 atoms, 216 k-points, bands at 4 k-points): 6 s on 4 vCPUs (AMD EPYC 9R45).", "Our DFT code, r²SCAN DFPT Γ-point phonons, permittivity and Born charges with their ground state (8 atoms, 168 k-points, further k-points of its own for the field's response): 50 s on 4 vCPUs (Intel Xeon Platinum 8488C).", "pydefect, finite-size charge corrections, 30 runs: 2 to 3 s each on 4 vCPUs, summing to 62 s.", "Its runs, timed or not, include those on the perfect crystal, and the semilocal search for the defect's structures."]}}